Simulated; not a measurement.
{"formula": "GdTbCu2O4", "space_group": "P-3m1", "property": "magnetic ground state among collinear orders", "method": {"name": "r²SCAN", "program": "our DFT code", "known_error": "On compounds whose moments are Gd's in our tests, it told rightly whether a magnet has a net moment or is an antiferromagnet in 74 of 88, and gave a net moment to 14 of the 68 antiferromagnets. Its competing phases and elements may have used any of our builds. Put on one zero, their energies agreed within 0.13 meV per atom in nine of ten, but about one magnetic run in fifty ended in another state."}, "notes": ["The moments are spins alone, and a site's is that within a sphere whose radius is about 0.4 of its atom's shortest bond.", "Tb is calculated as trivalent, with its 4f electrons held in the core, so their moment and levels are left out. Its PAW file is pslibrary's, regenerated with an added f projector that was set by agreement with VASP.", "r²SCAN binds monovalent Cu in oxides too weakly against divalent Cu and the metal, by about 0.1 eV for each Cu atom in our test against measurement. So it makes Cu₂O unstable against CuO and Cu, though the real one is stable. Tb's filled 4f level can really lie above the anions' bands, and narrow the gap greatly.", "The gap in r²SCAN is usually too narrow, unless a real 4f level lies inside it.", "The nearest spins form triangles, whose three spins can't all be opposed. So a non-collinear order, which this search leaves out, may be lower."], "caution": "Some of these results are doubtful; see the notes after them.", "structure": {"cell": {"a": 3.586, "c": 11.331}, "sites": [["Gd", "1a", 0, 0, 0], ["Tb", "1b", 0, 0, 0.5], ["Cu", "2d", "1/3", "2/3", 0.2512], ["O", "2d", "1/3", "2/3", 0.092], ["O", "2d", "1/3", "2/3", 0.4105]], "relaxed_in": "r²SCAN", "starting_structure": "a calculated one from the Open Quantum Materials Database"}, "values": {"magnetic_order_without_the_4f_moments_of_Tb": "antiferromagnetic", "kind_of_order_is_decided_in_this_method": true, "net_moment_without_the_4f_moments_of_Tb_μB_per_formula_unit": 0.0, "site_moments_without_the_4f_moments_of_Tb_μB": {"Gd": [6.85, -6.85]}, "list_of_orders": [{"order": "the ground state's order (spins opposed in 2/3 of the Gd–Gd pairs at 3.59 Å, 1/3 at 6.21 Å and none at 11.33 Å)", "energy_meV_per_magnetic_atom": -4.5}, {"order": "spins opposed in 2/3 of the Gd–Gd pairs at 3.59 Å, 2/3 at 6.21 Å and all at 11.33 Å", "energy_meV_per_magnetic_atom": -4.5}, {"order": "spins opposed in 2/3 of the Gd–Gd pairs at 3.59 Å, 2/3 at 6.21 Å and none at 11.33 Å", "energy_meV_per_magnetic_atom": -4.5}, {"order": "spins opposed in 1/3 of the Gd–Gd pairs at 3.59 Å, 2/3 at 6.21 Å and none at 11.33 Å", "energy_meV_per_magnetic_atom": -2.3}, {"order": "parallel spins", "energy_meV_per_magnetic_atom": 0}]}, "ground_state": {"method": "r²SCAN", "program": "our DFT code", "energy_above_hull_meV_per_atom": 23}, "notes_on_the_results": {"notes": ["By their coarse meshes of k-points, the list's energies can be several meV off.", "Spins are opposed in 2/3 of the Gd–Gd pairs at 3.59 Å. The spins form (110) layers 1.8 Å apart, two up and two down.", "This is the lowest state found from six collinear starts. The list's distances and energies, per Gd, are from rougher runs with fewer k-points, on the structure relaxed from parallel spins. With the full k-points, and relaxed only where that promised a gain, this state lies 4.5 meV per Gd below parallel spins. Relaxing this order promised next to no gain, so its structure is the one to which the parallel start relaxed. The list leaves out further states, from 0.0 up."]}}